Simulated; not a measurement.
{"material": "perovskite KTaO₃ with 4 Na for K in 8 formula units, with its cations in a quasi-random order, stress-free", "wanted": "its permittivity, soft modes and gap, as a capacitor's dielectric", "series": ["perovskite KTaO₃ with n times 1 Na for K, with its cations in a quasi-random order, stress-free: the share changes"], "method": "Plane-wave PAW DFT in VASP 6.6.1 (a patched build, r10), at 0 K and without spin, in a neutral periodic cell, K₄Na₄Ta₈O₂₄. It has a cutoff of 600 eV, mostly the GW potentials, a correction for Pulay stress, and 8 k-points, moved a quarter of a step off Γ. Its cations' order is the one in that cell whose pair correlations are nearest to a random alloy's. The learned potential PET-MAD searched for distortions from 34 shaken starts, and PBEsol relaxed its lowest 2 minima and went on from the lowest. As the cell repeats, its added Na atoms form an endless network of sites under 4 Å apart. Each functional relaxed the atoms and the lattice itself, and went on downhill wherever a vibration at Γ was unstable, alone or with a strain, whose stiffness was taken from the learned potential. So only distortions with this cell's period were tried. Force constants are by central differences: along all 117 directions in PBEsol, and along the soft and polar ones (32 in r²SCAN+rVV10 and 34 in the LDA) in the others, with PBEsol's between the rest. Optical permittivities and Born charges are by perturbation theory, which VASP doesn't have for meta-GGAs. So each permittivity that is labelled r²SCAN+rVV10 has that functional's structure and forces, but PBEsol's optical part and Born charges on that structure. For fields of 1 MV/cm, the atoms are relaxed at fixed strain under the field's forces on their zero-field Born charges, with the symmetry that the field leaves. Gaps are on a finer mesh through Γ. A hybrid's is for the r²SCAN+rVV10 structure, as PBEsol's gap there plus the hybrid's change from it on a coarse mesh. The dielectric-dependent hybrid is PBE0 with its share of exact exchange set to 1 over PBEsol's mean optical permittivity there. In r²SCAN+rVV10 the force on an atom of Na has a numerical ripple as it crosses the real-space grid. That was measured by sliding the whole crystal rigidly, at one k-point, and taken off the force constants, though some of it remains in the structure and in the values in a field. ", "definitions": "Permittivities are relative and at fixed strain, for one domain with classical ions at 0 K, and have no part from moving walls, hopping defects or carriers. a, b and c are the conventional axes of the ideal perovskite structure, as this cell deforms them. Where it shears them, values along a, b and c are along the three perpendicular directions that lie nearest to them. A mean is a third of the trace. A numerical range is for every force constant being 0.1 eV/Å² stiffer or softer, and a permittivity is given as over a value where a direction that carries a dipole is too flat to resolve. The permittivity between two fields is the change in electric displacement over the change in field, each applied to the relaxed cell. An axis's soft mode is the lowest transverse vibration that gives at least a tenth of the ions' permittivity along it, or else the one that gives most. Where several give about a tenth, a slight change in the forces can change which that is. A negative frequency is an imaginary one. A polar distortion is one that allows a polarisation which the ions on their ideal sites wouldn't, and may be only a dopant's off-centring. Shifts are from the nearest ideal sites, less the anions' mean shift. Their polarisation has no part from the electrons, and includes that of the atoms that move around a dopant or vacancy, which isn't ferroelectricity. Space groups hold within 0.012 Å, and coordinations are Hoppe's effective ones. A cell's framework is the bonds of the cations on Ta's sites, up to 1.3 times each one's mean length. The cell counts as its phase while it keeps most of the ideal framework's bonds, gains few others, and keeps roughly its shape, so it may be tilted, distorted, or rebuilt around a dopant.", "known_errors": ["Against measurements, where the first method is judged by marks that were set beforehand. In these checks alone, a cell with any polar distortion counts as having a 1/ε of 0, since none of the measured crystals is ferroelectric.", "1/ε of titanates and KTaO₃ at room temperature, in r²SCAN+rVV10, PBEsol and the LDA: 5 values are off by a mean 46%, 61% and 32%, or with signs −43%, −61% and −12% (mark 20%). That misses. Scored again afterwards, with each polar cell's own permittivity: 5 values are off by a mean 36%, 42% and 32%, or with signs −33%, −41% and −12%.", "1/ε of rutile, titanates and BaZrO₃ under 50 K, in r²SCAN+rVV10, PBEsol and the LDA: 6 values are off by a mean 32%, 49% and 31%, or with signs −27%, −49% and −2.7% (mark 20%). That misses.", "1/ε between undoped oxides or their axes, in r²SCAN+rVV10, PBEsol and the LDA: 20 changes are off by 23%, 24% and 26% of their mean size (mark 50%); the sign is right in 20, 20 and 20 of 20 (mark 80%). That passes. Scored again afterwards, with each polar cell's own permittivity: 20 changes are off by 24%, 26% and 26% of their mean size; the sign is right in 20, 19 and 20 of 20.", "1/ε with doping or alloying, in rutile, perovskites and MgO, where Al in rutile has only a sign, in r²SCAN+rVV10, PBEsol and the LDA: 7 changes are off by 132%, 122% and 136% of their mean size (mark 50%); the sign is right in 8, 5 and 7 of 10 (mark 80%). That misses. Scored again afterwards, with each polar cell's own permittivity: 7 changes are off by 62%, 72% and 63% of their mean size; the sign is right in 8, 6 and 7 of 10.", "Whether a crystal, alloy or strained film is ferroelectric when cold, in r²SCAN+rVV10, PBEsol and the LDA: it's right in 17, 15 and 17 of 19 (mark 80%). That passes.", "SrTiO₃'s permittivity between ±1 MV/cm at room temperature, from a fit that is probably extrapolated, and which of two directions in rutile a field lowers more, in r²SCAN+rVV10, PBEsol and the LDA: 1 value is off by 39%, 54% and 17%, or with signs 39%, 54% and 17% (mark 30%); the sign is right in 1, 1 and 1 of 1 (mark 100%). That misses.", "Undoped oxides' soft modes at room temperature, in r²SCAN+rVV10, PBEsol and the LDA: 11 values are off by a mean 17%, 27% and 15%, or with signs −14%, −27% and −9% (mark 15%). That misses.", "Undoped oxides' lattice constants at room temperature, in r²SCAN+rVV10, PBEsol and the LDA: 12 values are off by a mean 0.2%, 0.3% and 1.2%, or with signs −0.2%, −0.3% and −1.2% (mark 0.5%). That passes.", "Undoped oxides' optical permittivity, which for the first method is PBEsol's on its structure, in r²SCAN+rVV10, PBEsol and the LDA: 7 values are off by a mean 15%, 16% and 15%, or with signs 15%, 16% and 15% (mark 10%). That misses.", "Undoped oxides' gaps, mostly optical ones, in HSE06, the dielectric-dependent hybrid, r²SCAN+rVV10, PBEsol and the LDA: 18 values are off by a mean 8%, 6%, 29%, 42% and 40%, or with signs −2.6%, 3.0%, −29%, −42% and −40% (mark 10%); 11 changes are off by 38%, 20%, 38%, 48% and 43% of their mean size (mark 50%); the sign is right in 10, 11, 10, 9 and 10 of 11 (mark 80%). That passes.", "A ferroelectric cell's permittivity is that of one frozen domain. So a dopant or strain that makes it more polar can lower it here, and yet raise it at room temperature, by bringing the Curie point nearer. No such permittivity has a check against measurements.", "A finer k-mesh moved a soft mode's force constant by up to 0.1 eV/Å² in rutile, anatase and SrTiO₃, which is about 3% of a permittivity of 100, and 30% of one of 1,000. Equivalent axes can differ by as much. Four cases were repeated whole on finer meshes, which moved their gaps by under 1%.", "In the first 63 repeats in Quantum ESPRESSO, with other potentials, PBEsol's 1/ε differed by a median 3%. Soft crystals differed more: KTaO₃'s permittivity was about 330 here and 2,500 there, and BaO's 109 and 75.", "A doped cell is one arrangement, and not an average over them. So the arrangement, and the cell's shape, can decide the sign of a change, and of a trend with the share.", "The learned potential slightly favours polar forms. Of the first 135 cells that were searched again from another seed, two ended lower, by 1 and 4 meV per formula unit. "], "doubts": ["Some of these results are doubtful; see the notes after them."], "static_permittivity_along_a_b_c": {"r²SCAN+rVV10": [590, 231, 225], "PBEsol": [810, 435, 610], "LDA": [560, 220, 193]}, "optical_permittivity_along_a_b_c": {"PBEsol on the r²SCAN+rVV10 structure": [5.34, 5.35, 5.35], "PBEsol": [5.34, 5.34, 5.34], "LDA": [5.37, 5.38, 5.39]}, "along a (the most polarisable axis in PBEsol)": {"static_permittivity's_numerical_range": {"r²SCAN+rVV10": [382, 1640], "PBEsol": [495, 3320], "LDA": [344, 2420]}}, "its_share_of_the_ions'_permittivity": {"r²SCAN+rVV10": [0.91, 0.68, 0.81], "PBEsol": [0.94, 0.83, 0.94], "LDA": [0.9, 0.65, 0.7]}, "the_cell's_lowest_and_highest_optical_vibration_per_cm": {"PBEsol": [38, 945]}, "gap_eV": {"r²SCAN+rVV10": 2.74, "PBEsol": 2.21, "LDA": 2.22, "HSE06": 3.71, "dielectric-dependent hybrid": 3.92}, "dielectric-dependent_hybrid's_share_of_exact_exchange": 0.187, "space_group": {"r²SCAN+rVV10": "Pmmm", "PBEsol": "Pmmm", "LDA": "Pmmm"}, "a_b_c_A": {"r²SCAN+rVV10": [3.948, 3.947, 3.952], "PBEsol": [3.964, 3.962, 3.965], "LDA": [3.918, 3.921, 3.926]}, "angles_deg": {"r²SCAN+rVV10": [90.0, 90.0, 90.0], "PBEsol": [90.0, 90.0, 90.0], "LDA": [90.0, 90.0, 90.0]}, "volume_per_formula_unit_A3": {"r²SCAN+rVV10": 61.58, "PBEsol": 62.28, "LDA": 60.31}, "mean_polar_shift_of_Ta_along_a_b_c_A": {"r²SCAN+rVV10": [0.0, 0.0, 0.0], "PBEsol": [0.0, 0.0, 0.0], "LDA": [0.0, 0.0, 0.0]}, "mean_angle_at_the_anions_that_join_octahedra_deg": {"r²SCAN+rVV10": 170.0, "PBEsol": 174.7, "LDA": 167.5}, "what_explains_them_in_r²SCAN+rVV10": {"by_element": {"K": {"mean_bond_A": 2.791, "shortest_bond_A": 2.671, "coordination": 11.6, "largest_shift_A": 0.0, "mean_PBEsol_born_charge_along_a_b_c_e": [1.15, 1.12, 1.14]}, "Na": {"mean_bond_A": 2.728, "shortest_bond_A": 2.584, "coordination": 10.8, "largest_shift_A": 0.0, "mean_PBEsol_born_charge_along_a_b_c_e": [1.12, 1.14, 1.14]}, "Ta": {"mean_bond_A": 1.982, "shortest_bond_A": 1.971, "coordination": 6.0, "largest_shift_A": 0.02, "mean_PBEsol_born_charge_along_a_b_c_e": [8.6, 8.65, 8.66]}, "O": {"largest_shift_A": 0.21, "mean_PBEsol_born_charge_along_a_b_c_e": [-3.25, -3.26, -3.27]}}, "framework's_bonds": {"ideal": 48, "lost": 0, "new": 0}, "valence_edge": {"over_the_mean_potential_at_the_oxygen_cores_eV": 122.27, "elements'_shares": {"O": 1.0}}, "conduction_edge": {"over_the_mean_potential_at_the_oxygen_cores_eV": 125.01, "elements'_shares": {"Ta": 0.95}}}, "changes": {"from": "perovskite KTaO₃, stress-free", "1000 over the mean static permittivity": {"r²SCAN+rVV10": -1.6, "PBEsol": -1.4, "LDA": -3.1, "methods_agree_on_the_sign": "yes"}, "the gap, in eV": {"r²SCAN+rVV10": 0.12, "PBEsol": 0.09, "LDA": 0.12, "HSE06": 0.13, "dielectric-dependent hybrid": 0.16, "methods_agree_on_the_sign": "yes"}}, "a_further_search": "A search three times as long as the first, from another seed, ended no more than 0.5 meV per formula unit lower in PBEsol.", "r²SCAN+rVV10_structure": {"cell_A": [[7.895, 0.0, 0.0], [0.0, 7.893, 0.0], [0.0, 0.0, 7.905]], "fractional_positions": {"K": "0.0000 0.0000 0.0000; 0.0000 0.0000 0.5000; 0.0000 0.5000 0.5000; 0.5000 0.0000 0.0000", "Na": "0.0000 0.5000 0.0000; 0.5000 0.0000 0.5000; 0.5000 0.5000 0.0000; 0.5000 0.5000 0.5000", "Ta": "0.2518 0.2512 0.2504; 0.2518 0.2512 0.7496; 0.2518 0.7488 0.2504; 0.2518 0.7488 0.7496; 0.7482 0.2512 0.2504; 0.7482 0.2512 0.7496; 0.7482 0.7488 0.2504; 0.7482 0.7488 0.7496", "O": "0.2671 0.2649 0.0000; 0.0000 0.2702 0.2343; 0.2366 0.0000 0.2415; 0.2381 0.2432 0.5000; 0.0000 0.2702 0.7657; 0.2366 0.0000 0.7585; 0.2671 0.7351 0.0000; 0.0000 0.7298 0.2343; 0.2745 0.5000 0.2619; 0.2381 0.7568 0.5000; 0.0000 0.7298 0.7657; 0.2745 0.5000 0.7381; 0.7329 0.2649 0.0000; 0.5000 0.2304 0.2678; 0.7634 0.0000 0.2415; 0.7619 0.2432 0.5000; 0.5000 0.2304 0.7322; 0.7634 0.0000 0.7585; 0.7329 0.7351 0.0000; 0.5000 0.7696 0.2678; 0.7255 0.5000 0.2619; 0.7619 0.7568 0.5000; 0.5000 0.7696 0.7322; 0.7255 0.5000 0.7381"}}, "notes_on_the_results": {"doubts": ["In r²SCAN+rVV10, PBEsol and the LDA a vibration that carries a dipole is so soft that the static permittivity along a (the most polarisable axis in PBEsol) is uncertain by more than 20%."]}, "run_times": ["a search with the learned potential PET-MAD, 4 runs (20 to 40 atoms): 94 to 385 s each on 16 vCPUs (AMD EPYC, Intel Xeon).", "PBEsol relaxation in VASP, 5 runs (40 atoms): 422 to 904 s each on 32 vCPUs (AMD EPYC, Intel Xeon).", "PBEsol forces on displaced atoms in VASP, 3 runs (40 atoms): 737 to 1,238 s each on 32 vCPUs (AMD EPYC).", "r²SCAN+rVV10 relaxation in VASP, 2 runs (40 atoms): 1,114 to 1,555 s each on 32 vCPUs (AMD EPYC, Intel Xeon).", "PBEsol permittivity and Born charges by perturbation theory in VASP, 2 runs (40 atoms): 1,533 to 1,928 s each on 32 vCPUs (AMD EPYC).", "r²SCAN+rVV10 forces on displaced atoms in VASP, 6 runs (40 atoms): 732 to 1,103 s each on 32 vCPUs (AMD EPYC, Intel Xeon).", "r²SCAN+rVV10 forces on a crystal that slides across the grid in VASP, 6 runs (20 to 40 atoms): 260 to 2,107 s each on 16 vCPUs (AMD EPYC, Intel Xeon).", "r²SCAN+rVV10 relaxation under constant forces in VASP, 3 runs (40 atoms): 1,340 to 1,411 s each on 32 vCPUs (AMD EPYC).", "r²SCAN+rVV10 levels on a fine mesh in VASP (40 atoms): 975 s on 32 vCPUs (AMD EPYC).", "PBEsol relaxation under constant forces in VASP (40 atoms): 500 s on 32 vCPUs (AMD EPYC).", "PBEsol levels on a fine mesh in VASP, 2 runs (40 atoms): 310 to 717 s each on 32 vCPUs (AMD EPYC, Intel Xeon).", "LDA relaxation in VASP (40 atoms): 633 s on 32 vCPUs (Intel Xeon).", "LDA forces on displaced atoms in VASP, 2 runs (40 atoms): 634 to 1,275 s each on 32 vCPUs (AMD EPYC).", "LDA permittivity and Born charges by perturbation theory in VASP (40 atoms): 1,803 s on 32 vCPUs (Intel Xeon).", "LDA relaxation under constant forces in VASP (40 atoms): 340 s on 32 vCPUs (AMD EPYC).", "LDA levels on a fine mesh in VASP (40 atoms): 677 s on 32 vCPUs (AMD EPYC).", "HSE06 single point in VASP, 3 runs (20 to 40 atoms): 420 to 2,979 s each on 32 vCPUs (AMD EPYC).", "dielectric-dependent hybrid single point in VASP (40 atoms): 925 s on 32 vCPUs (Intel Xeon).", "PBEsol relaxation in VASP, 5 runs (20 atoms): 74 to 516 s each on 16 vCPUs (AMD EPYC, Intel Xeon).", "PBEsol forces on displaced atoms in VASP, 3 runs (20 atoms): 404 to 520 s each on 16 vCPUs (AMD EPYC, Intel Xeon).", "r²SCAN+rVV10 relaxation in VASP, 2 runs (20 atoms): 527 to 1,005 s each on 16 vCPUs (AMD EPYC, Intel Xeon).", "PBEsol permittivity and Born charges by perturbation theory in VASP, 2 runs (20 atoms): 509 to 524 s each on 16 vCPUs (AMD EPYC).", "r²SCAN+rVV10 forces on displaced atoms in VASP, 5 runs (20 atoms): 503 to 849 s each on 16 vCPUs (AMD EPYC, Intel Xeon).", "LDA relaxation in VASP, 2 runs (20 atoms): 160 to 279 s each on 16 vCPUs (AMD EPYC).", "LDA forces on displaced atoms in VASP, 3 runs (20 atoms): 144 to 421 s each on 16 vCPUs (AMD EPYC).", "PBEsol levels on a fine mesh in VASP, 2 runs (20 atoms): 158 to 189 s each on 16 vCPUs (AMD EPYC)."]}